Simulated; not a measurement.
{"property": "capture of carriers at a defect's level", "host": "cubic BN", "formula": "BN", "space_group": "F-43m", "defect": "Si on a site of B", "symbol": "Si_B", "level": "(0/-1)", "series": ["Capture at the levels of Si_B in cubic BN", "Capture at the (0/-1) level of Si_B in cubic BN, alone and with a neighbouring defect", "Capture at the (0/-1) level of defects on a site of B in cubic BN", "Capture at the (0/-1) level of Si on a cation's site, in several hosts"], "method": "Every value is calculated by DFT, and not measured, in our plane-wave PAW DFT code. Each is under its method's name: the screened hybrid HSE06; DD-r²SCAN, which is r²SCAN with a share of 1/ε∞ = 0.224 of unscreened exact exchange; the middle-range hybrid HISS; or plain r²SCAN, whose gap is too narrow. The cell has 216 sites, on r²SCAN's lattice, with one mean-value k-point and smooth cutoffs centred on 480 eV (HSE06 and HISS) and 510 eV (DD-r²SCAN and r²SCAN). Each charge's start came from a search of many sites, shapes and spins in r²SCAN and HSE06, on an earlier build. HSE06 relaxed those starts. To find two states that a downhill path joins, one charge's structure is then given the other charge and relaxed. Each method relaxed both states at those spins, and followed each along the line through the minima, with closed shells kept unpolarised. Lower electronic states were searched for at both minima's structures, and not at the other points. The points take a looser SCF tolerance than the default, which moved a test's energy by under 0.2 meV. Where the carrier leaves its orbital on the defect, the difference of the two curves is extended as a straight line. Levels have Kumagai and Oba's correction (Phys. Rev. B 89, 195205), and count from that method's own band edges. The ions beyond the cell are added, as a second vibration that a point charge displaces, to the relaxation energies, Huang–Rhys factors, light, barriers and cross-sections. Cross-sections follow Alkauskas, Yan and Van de Walle (Phys. Rev. B 90, 075202), on each method's anharmonic curves. All take HSE06's electron–phonon coupling with the bands within 26 meV of the edge, uncorrected for the cell's charge, and a point charge's Sommerfeld factor at HSE06's harmonic mean mass. That analysis is by our own code. There is no spin–orbit coupling, dispersion term, vibrational entropy or narrowing of the gap by vibrations.", "lab_check": {"result": "This kind missed most of the marks that were set before it was compared with measurements. Only its levels passed. The figures are HSE06's, mostly for Si, Ge and GaN, and no gate oxide or silicon nitride was checked.", "levels": "Passed in HSE06 and DD-r²SCAN, and missed in the other two. 55 of 57 were found, and missed by 0.13 eV on average (10% of the gap), and by up to 0.67. DD-r²SCAN's missed by 0.13, HISS's by 0.18 and r²SCAN's by 0.28. Differences within a host missed by 0.14 eV, which is 90% of their mean size, though those over 0.2 eV had the right sign in 93% of pairs. The only three in oxides (Ga₂O₃ and ZnO) were all about 0.4 eV too shallow (34 to 71% of their depth). HSE06's gaps of GaN and AlN are 8% too narrow, and the other hybrids' 5 to 16% too wide. Oxides' gaps may be further off.", "relaxation_energies": "Missed. 20 were too large by 0.17 eV on average (53% of the measured mean), as an offset and not a factor, and the other hybrids' were larger still. In GaN about 0.07 eV of that comes from how the measured ones are defined. Changes within a host were good to 28%, and those over 0.1 eV had the right sign in 96% of pairs. Ten phonon energies were 37% too low, largely as they leave out the ions beyond the cell.", "light": "Missed. All 16 energies were too low, by 0.45 eV on average (17%; DD-r²SCAN's missed by 12% and HISS's by 11%) and by up to 1.3 in ZnO, though changes over 0.2 eV within a host all had the right sign. Ten widths in GaN were within 11% on average, but their order was unreliable.", "cross_sections": "Missed badly. 30 of 44 got a value. The 16 that release under three times their relaxation energy were off by a median factor of 10, and by up to 10⁵. The other 14 were off by a median factor of about 6,000, and by up to 10¹⁰ or more, nearly all too low, as were all 7 at attractive centres.", "barriers": "Missed. The cross-sections' own had a value for only 11, which missed by 0.02 eV on average, or as much as their size. Of the 16 classical barriers on the curves, 8 were under 0.1 eV, and the rest were 0.12 to 2.3 eV. So a high barrier or a small cross-section here doesn't show that the real capture is slow."}, "known_error": "A random sample, of 69 levels of 25 defects, was repeated in HSE06 in a cell about twice as large, at one k-point. In gaps over 2 eV the levels moved by 0.3% of the gap on average, the relaxation energies by 1.5% of their mean and the barriers by 5% of theirs. In narrower gaps those were 1.3%, 7% and 27%, the last mostly in a few cases. Cross-sections typically moved under twofold, but at worst by over 10⁵ (in Ge). By the later, fuller set of those repeats, about one in nine distances between the minima, and one in seven Huang–Rhys factors, moved by 10% or more. Searching 26 crossings in all coordinates changed their barriers by about 20% of their mean, and lowered 5 by over 0.1 eV. In a small cell, VASP's HSE06 repeated 172 sums of the two relaxation energies to 0.3% of their mean in the wider gaps, and to 0.5% in the narrower. In one more it ended in another electronic state, and was 55% higher. A barrier that rests on an extended curve is rough. Searching 61 defects again, with three times the random moves, found a lower state at 7 of their 183 stable charges (4%).", "definitions": "Q is the mass-weighted distance along the straight line from the higher charge's minimum (x = 0) to the lower's (x = 1). A charge's relaxation energy is its energy at the other's structure above its own minimum. Its phonon energy is from the cell's curvature along Q about that minimum, and its Huang–Rhys factor counts the phonons in its relaxation. A barrier on the curves is the least classical energy at which the two states meet, with the carrier at its band's edge. Tunnelling or a crossing off the line can make a real activation energy far lower, and a repulsive centre's field adds to it. Marcus's is (released − λ)²/4λ, for the mean relaxation energy λ, where the two are within twofold. A capture is inverted if it releases more than the final charge's relaxation energy. Light's energies are vertical ones, between the level and that band's edge. They're given where they lie in the gap and both charges keep the carrier on the defect, and don't show that it glows. A width is at half height, for a Gaussian. It takes one vibration along the line for all those in the cell, and so is narrower than they would give wherever soft and stiff ones both take part. A cross-section is for direct capture by many phonons alone, into one final structure, and is the coefficient over √(3kT/m), with the density-of-states mass. It leaves out capture through excited or hydrogen-like states, other vibrations, Auger capture and light, so a real one can be far larger. The carrier is taken to be in its band, though many oxides trap holes by themselves. A host's atom between the sites, with an empty site beside it, has sometimes just swung aside by about 1 Å, with its bonds whole. A small v is a vacancy.", "notes_with_values_in_HSE06_unless_they_name_another_method": ["Some of these results are doubtful; see the notes after them."], "band_gap_eV": {"HSE06": 5.79, "DD-r²SCAN": 6.68, "HISS": 6.65, "r²SCAN": 5.0}, "level_above_valence_band_eV": {"HSE06": 5.71, "DD-r²SCAN": 6.0, "HISS": 6.01}, "distance_between_the_minima_u½Å": {"HSE06": 2.57, "DD-r²SCAN": 2.41, "HISS": 2.47}, "longest_move_of_an_atom_Å": {"HSE06": 0.49, "DD-r²SCAN": 0.47, "HISS": 0.48}, "part_of_each_relaxation_energy_from_ions_beyond_the_cell_eV": 0.15, "states": [{"charge": 0, "net_spin_μB": 1, "structure_in_HSE06": "One Si lies on a 4-fold site of B, with 4 N at 1.68 to 1.71 Å.", "relaxation_energy_eV": {"HSE06": 3.16, "DD-r²SCAN": 3.14, "HISS": 3.28}, "phonon_energy_meV": {"HSE06": 99, "DD-r²SCAN": 92, "HISS": 94}, "Huang_Rhys_factor": {"HSE06": 31.0, "DD-r²SCAN": 33.0, "HISS": 34.0}}, {"charge": -1, "net_spin_μB": 0, "structure_in_HSE06": "One Si lies on a 4-fold site of B, with 4 N at 1.69 to 1.77 Å and 2 B at 2.07 Å. Of the host's other atoms, these have drawn together: B–B from 2.55 to 1.79 Å. Of the host's other atoms, these have drawn apart: B–N from 1.56 to 2.15 Å and N–B from 1.56 to 2.14 Å.", "relaxation_is_a_rough_one_from_an_extended_curve_in": "HSE06, DD-r²SCAN and HISS", "relaxation_energy_eV": {"HSE06": 3.56, "DD-r²SCAN": 3.02, "HISS": 2.13}, "phonon_energy_meV": {"HSE06": 93, "DD-r²SCAN": 90, "HISS": 95}, "Huang_Rhys_factor": {"HSE06": 37.0, "DD-r²SCAN": 33.0, "HISS": 22.0}}], "electron_capture": {"reaction": "Si_B(0) + e⁻ → Si_B(-1)", "centre": "neutral", "energy_released_eV": {"HSE06": 0.08, "DD-r²SCAN": 0.68, "HISS": 0.64}, "barrier_rests_on_an_extended_curve_in": "HSE06, DD-r²SCAN and HISS", "barrier_on_the_curves_eV": {"DD-r²SCAN": "0.3 to 0.6, by where the extension begins"}, "Marcus's_barrier_eV": {"HSE06": 0.8, "DD-r²SCAN": 0.47, "HISS": 0.39}, "absorbed_light_that_frees_the_carrier_eV": {"HSE06": 3.24, "DD-r²SCAN": 3.82, "HISS": 3.92}, "direct_multiphonon_cross_section_at_300_K_cm²": {"HSE06": "under 1e-24", "HISS": 2.8e-20}, "in_HSE06": {"coupling_eV_per_u½Å": 0.28, "coupling_taken_at": "Si_B(-1)", "Sommerfeld_factor_at_300_K": 1.0}}, "hole_capture": {"reaction": "Si_B(-1) + h⁺ → Si_B(0)", "centre": "attractive", "energy_released_eV": {"HSE06": 5.71, "DD-r²SCAN": 6.0, "HISS": 6.01}, "barrier_rests_on_an_extended_curve_in": "HSE06, DD-r²SCAN and HISS", "barrier_on_the_curves_eV": {"HSE06": "1.4 to 2.1, by where the extension begins", "DD-r²SCAN": "1.8 to over 2.5, by where the extension begins", "HISS": "1.6 to 2.4, by where the extension begins"}, "Marcus's_barrier_eV": {"HSE06": 0.41, "DD-r²SCAN": 0.69, "HISS": 1.01}, "emitted_light_eV": {"HSE06": 2.55, "DD-r²SCAN": 2.86, "HISS": 2.74}, "its_width_at_0_K_eV": {"HSE06": 0.95, "DD-r²SCAN": 0.95, "HISS": 0.95}, "no_cross_section": "The curves give none."}, "agreement_between_methods": {"the_level_lies": {"in the gap's upper half": "HSE06, DD-r²SCAN and HISS"}, "the_electron's_capture_is": {"not inverted": "HSE06, DD-r²SCAN and HISS"}, "the_hole's_capture_is": {"inverted": "HSE06, DD-r²SCAN and HISS"}, "range_of_λ_among_the_hybrids_as_percent_of_its_mean": 22}, "atoms_in_HSE06": {"orbital_that_takes_the_carrier": "By Löwdin's projections at x = 0.8 and one k-point, which can make like atoms differ, it has 17% on B1 (mostly p), 17% on B2 (mostly p), 9% on Si1 (mostly p), 6% on N7 (mostly p), 6% on N6 (mostly p) and 6% on N3 (mostly p), and 3% on the half of the atoms that is furthest from the defect.", "bonds_and_near_distances_that_change_most_Å_from_0_to_-1": ["B1–B2 2.582 → 1.787", "B1–N6 1.555 → 2.145", "N7–B2 1.555 → 2.145", "B2–Si1 2.558 → 2.068", "B1–Si1 2.557 → 2.068", "B3–N6 1.570 → 1.492"], "columns": "atom | place at x = 0, in Å from the defect's middle | move to x = 1, in Å | moments at x = 0 and 1, in μB | Bader charges likewise", "nearest_atoms": ["Si1 | 0.00 0.00 0.00 | 0.06 0.06 -0.06 | 0.07 0.00 | 3.15 3.16", "N1 | 0.95 0.95 1.01 | -0.02 -0.01 0.08 | 0.02 0.00 | -2.35 -2.35", "N2 | -1.01 0.95 -0.95 | -0.04 0.01 -0.01 | 0.02 0.00 | -2.34 -2.32", "N3 | 0.95 -1.01 -0.95 | -0.02 -0.08 0.01 | 0.02 0.00 | -2.34 -2.35", "N4 | -0.99 -0.99 0.98 | 0.01 0.03 -0.02 | 0.01 0.00 | -2.30 -2.29", "B1 | 1.81 1.81 0.02 | -0.28 -0.31 -0.26 | 0.02 0.00 | 2.23 1.55", "B2 | 1.81 -0.02 -1.81 | -0.28 0.26 0.31 | 0.02 0.00 | 2.23 1.55", "N5 | 2.69 0.88 -0.88 | 0.07 0.00 0.00 | 0.01 0.00 | -2.25 -2.31", "N6 | 2.70 2.70 0.93 | 0.05 0.06 0.07 | 0.01 0.00 | -2.23 -2.22", "N7 | 2.70 -0.93 -2.70 | 0.05 -0.07 -0.06 | 0.01 0.00 | -2.23 -2.22", "B3 | 1.78 3.60 1.83 | 0.04 -0.01 -0.01 | 0.01 0.00 | 2.23 2.24"]}, "curves_in_HSE06": {"columns": "x | Q in u½Å | the cell's energy in eV above its own minimum, of Si_B(0) | of Si_B(-1). Brackets mark a point that the curve leaves out, as one charge's electrons are changing their state there or before it, and a dash one that wasn't obtained.", "points": ["-0.44 | -1.14 | 2.644 | –", "-0.35 | -0.89 | 1.431 | (2.082)", "-0.24 | -0.62 | 0.614 | (1.266)", "-0.18 | -0.47 | 0.326 | (0.976)", "0.00 | 0.00 | 0.000 | (0.608)", "0.20 | 0.51 | 0.208 | (0.722)", "0.40 | 1.03 | 0.600 | (0.821)", "0.60 | 1.54 | 1.137 | (0.595)", "0.80 | 2.06 | 1.913 | 0.206", "1.00 | 2.57 | 3.012 | 0.000", "1.18 | 3.03 | (4.279) | 0.258", "1.26 | 3.25 | (4.963) | 0.626", "1.38 | 3.54 | (5.775) | 1.438", "1.48 | 3.81 | – | 2.648"]}, "host_crystal": {"primitive_cell_Å": ["1.8049 -1.8049 0.0000", "-1.8049 0.0000 -1.8049", "1.8049 1.8049 0.0000"], "supercell_matrix": [[-3, 0, 3], [-3, 0, -3], [-3, -6, -3]], "nearest_image_Å": 10.8, "means_over_directions_in_r²SCAN": {"optical_permittivity": 4.46, "static_permittivity": 6.93, "mean_longitudinal_optical_phonon_meV": 161}, "masses_of_one_band_and_valley_in_HSE06": {"electron": {"density_of_states": 0.41, "harmonic_mean": 0.37}, "hole": {"density_of_states": 1.0, "harmonic_mean": 0.49}}}, "notes_on_the_results": {"notes_with_values_in_HSE06_unless_they_name_another_method": ["Si_B(0) is never the lowest charge (a negative U), by at least 0.02 eV: +1 and -1 are equal at 5.73 eV from the valence band's edge.", "In HSE06, DD-r²SCAN and HISS the range of the hole's barrier includes an extension from a point at which two orbitals seem to mix, which tends to be too high.", "In HSE06 and DD-r²SCAN the curves leave out one or more points at or between the minima, from where the energy or slope breaks from their trend, so barriers beyond that are less sure.", "In r²SCAN a carrier spread over the cell on relaxing, so there are no values."]}, "run_times": ["HSE06 relaxation and search for lower electronic states in our DFT code, 3 runs (216 atoms): 15 to 32 s each on one H100.", "HSE06 in our DFT code: both charges' relaxations, the points of both curves, and the searches for lower electronic states (216 atoms): 115 s on one H100.", "HSE06 relaxation of the perfect supercell, and band edges in the primitive cell, in our DFT code (216 atoms): 10 s on one H100.", "HSE06 electron–phonon couplings with the band edges in our DFT code (216 atoms): 39 s on one H100.", "DD-r²SCAN in our DFT code: both charges' relaxations, the points of both curves, and the searches for lower electronic states (216 atoms): 167 s on one H100.", "DD-r²SCAN relaxation of the perfect supercell, and band edges in the primitive cell, in our DFT code (216 atoms): 12 s on one H100.", "HISS in our DFT code: both charges' relaxations, the points of both curves, and the searches for lower electronic states (216 atoms): 202 s on one H100.", "HISS relaxation of the perfect supercell, and band edges in the primitive cell, in our DFT code (216 atoms): 22 s on one H100.", "r²SCAN in our DFT code: both charges' relaxations, the points of both curves, and the searches for lower electronic states (216 atoms): 412 s on 32 vCPUs (AMD EPYC 9755).", "r²SCAN relaxation of the perfect supercell, and band edges in the primitive cell, in our DFT code (216 atoms): 12 s on 32 vCPUs (AMD EPYC 9755)."]}